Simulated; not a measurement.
{"formula": "URu3B2", "space_group": "P6/mmm", "property": "electric field gradients and quadrupole couplings", "method": {"name": "r²SCAN", "program": "dft", "known_error": "In our tests on 74 crystals, none a known magnet or with a U, 83 quadrupole couplings lay typically 10% from the measured ones, but small ones can be far off, and in four salts with nearly degenerate d orbitals Fe's Mössbauer splittings were mostly 1.6 to 3 times too large."}, "notes": ["The gradients are for atoms at rest. Vzz is the tensor's principal value of largest size. A coupling is the size of eQVzz/h, for the isotope's tabulated quadrupole moment Q (Stone, IAEA, INDC(NDS)-0833, 2021).", "Spin–orbit coupling is left out, which can move the gradients at and beside U. In our tests it moved some heavy elements' by next to nothing, and Bi's in Bi₂Se₃ by over half.", "The gradients are those of the magnetic state, whose order, uneven filling of the orbitals or slight distortion can give a site a gradient or an asymmetry that the structure's symmetry forbids. Where it makes a site's atoms differ, the largest is given. An NQR line leaves out the hyperfine field of that order, which would split it.", "The remaining notes are on the crystal's structure and ground state.", "A partly filled 5f shell has several states in r²SCAN, and a calculation can end in one that is up to 0.1 eV per atom above the lowest, with another gap and another ranking of the magnetic orders. In our tests, r²SCAN's volumes for metals with moments on uranium ran from 4% too small to 7% too large.", "DFT can miss strong correlation in the 5f bands of uranium, so the real states at the Fermi level may be quite different.", "r²SCAN can give a metal moments that are too large, or that the real one lacks, and can choose the wrong order."], "caution": "Some of these results are doubtful; see the notes after them.", "structure": {"cell": {"a": 5.472, "c": 2.982}, "sites": [["U", "1a", 0, 0, 0], ["Ru", "3g", 0.5, 0, 0.5], ["B", "2c", "1/3", "2/3", 0]], "relaxed_in": "r²SCAN", "starting_structure": "a calculated one from the Materials Project"}, "values": {"sites": {"U": {"Vzz_1e21_V_per_m2": null}, "Ru": {"Vzz_1e21_V_per_m2": -6.09, "asymmetry": 0.96, "isotope": "101Ru", "quadrupole_coupling_size_MHz": 67.8, "highest_NQR_line_MHz": 18.1}, "B": {"Vzz_1e21_V_per_m2": -0.08, "asymmetry": 0.0, "Vzz_axis": "along c", "isotope": "11B", "quadrupole_coupling_size_MHz": 0.083, "highest_NQR_line_MHz": 0.041}}}, "ground_state": {"method": "r²SCAN", "program": "dft", "energy_above_hull_meV_per_atom": 0, "magnetic_order": "ferromagnetic"}, "notes_on_the_results": {"notes": ["In 10²¹ V/m², Vzz comes out as +76.2 (asymmetry 0.00) at U. That isn't given as a value, since the f shell may be partly filled, and this calculation can't be relied on for which of its orbitals are filled.", "By Löwdin's projections, B's p orbital along the axis of Vzz holds 0.83 electrons, and the two across it 0.84 each on average. These counts move charge from anions to cations, so they compare only between sites with like neighbours, and to about 0.03 electron. In our tests an imbalance of under 0.2 electron followed the gradient poorly.", "At Ru, a coarser mesh of k-points may change the gradient by up to a quarter, or by 0.04 × 10²¹ V/m² where it is small.", "Where the asymmetry is near 1, Vzz's sign and axis say little.", "The remaining notes are on the crystal's structure and ground state.", "The ground state's moments on uranium are the spins alone, without the orbital moments that spin–orbit coupling brings. The real moments on uranium, and their order, may be quite different, and in many such metals they vanish.", "Spin–orbit coupling takes the ground state's density of states at the Fermi level from 0.54 to 0.43 per eV per atom."]}, "run_times": {"this_property": ["r²SCAN single point with electric field gradients (6 atoms, 6,075 k-points, spin-polarised): 37 s on 16 vCPUs (AMD EPYC).", "r²SCAN single point with electric field gradients (6 atoms, 3,024 k-points, spin-polarised): 66 s on 4 vCPUs (AMD EPYC).", "r²SCAN single point (6 atoms, 1,700 k-points, spin-polarised): 34 s on 4 vCPUs (AMD EPYC).", "Together these used 17 vCPU-minutes."]}}